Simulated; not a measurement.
{"formula": "Hf3TiO8", "space_group": "I-42m", "property": "point defect", "of": {"defect": "Ti on Hf's site", "site": ["Hf", "4d", 0, 0.5, 0.25]}, "method": {"name": "HSE06 supercell at one k-point, with the atoms held where r²SCAN left them after a search in PBEsol, and corrected for its size", "program": "VASP 6.6.1, with our DFT code for the band gap and the permittivities, and pydefect 0.10.1 for the correction", "known_error": "This sort of defect wasn't checked systematically, but donors' levels deeper than 0.1 eV were 0.3 eV from measured ones on average, and anion vacancies' 0.5 eV."}, "notes": ["VASP then ran HSE06 on six of the defect's structures and on the perfect cell, with the atoms held. Those are the states that were stable in r²SCAN or might become so, and the hybrid hasn't tested any other charge. The valence-band top is the perfect cell's highest level, moved by r²SCAN's step from its k-point to the true top, and the gap of 5.2 eV is HSE06's by our DFT code. These values leave out spin–orbit coupling, which hardly changes the ground state's gap.", "The remaining notes are on the crystal's structure and ground state.", "In a wide-gap oxide of Ti, V, Nb, Ta, Mo or W, the gap in r²SCAN is typically 0 to 15% below the measured edge of absorption, by our tests."], "caution": "Some of these results are doubtful; see the notes after them.", "structure": {"cell": {"a": 5.012, "c": 10.408}, "sites": [["Hf", "2a", 0, 0, 0], ["Hf", "4d", 0, 0.5, 0.25], ["Ti", "2b", 0, 0, 0.5], ["O", "8i", 0.208, 0.208, 0.1572], ["O", "8i", 0.2238, 0.2238, 0.4084]], "relaxed_in": "r²SCAN", "starting_structure": "an ordered model of a disordered alloy, made by putting other elements into a structure from the Materials Project or the Crystallography Open Database and relaxing it with the learned potential PET-OMat"}, "values": {"host_band_gap_eV": 5.16, "stable_charges": null, "transition_levels": [{"charges": "+3/+2", "above_valence_band_eV": 0.7, "below_conduction_band_eV": 4.46}, {"charges": "+2/0", "above_valence_band_eV": 0.97, "below_conduction_band_eV": 4.18}, {"charges": "0/-1", "above_valence_band_eV": 3.89, "below_conduction_band_eV": 1.27}, {"charges": "-1/-2", "above_valence_band_eV": null, "below_conduction_band_eV": null}]}, "ground_state": {"method": "r²SCAN", "program": "our DFT code", "energy_above_hull_meV_per_atom": 35, "magnetic_order": "none"}, "repeats": [{"of": "the study of a defect in HSE06", "report": ["Where the record gives no value, any figure that this repeat has for it isn't a value either.", "Our DFT code repeated one HSE06 run for each charge that counts, on the structure that was picked from VASP's runs, with its own PAW files. Counting from the valence-band top, it has (+3/+2) at 0.74 eV (0.70 eV); (+2/0) at 0.97 eV (0.97 eV); (0/−1) at 4.01 eV (3.89 eV); (−1/−2) at 5.09 eV (4.95 eV). VASP's values are in brackets. The gap, the step from the supercell's k-point to the true valence-band top and the permittivity weren't repeated. Our DFT code's orbitals weren't examined, so VASP's runs decide which states count.", "The repeat doesn't remove any doubt that the notes give."], "run_times": {"this_calculation": ["Our DFT code, HSE06 single point, 7 runs (60 atoms, 1 k-point): from 35 s to 1.8 min (spin-polarised, charged cell) on 16 vCPUs (AMD EPYC), summing to 8.1 min.", "pydefect, finite-size charge corrections, 5 runs: 2 to 4 s each on 4 vCPUs (AMD EPYC), summing to 12 s.", "Our DFT code, r²SCAN single point with band energies (12 atoms, 147 k-points, bands at 26 k-points): 18 s on 4 vCPUs (AMD EPYC).", "Together these used 2.2 vCPU-hours."]}}], "notes_on_the_results": {"notes": ["Charges from +4 to −2 were calculated, in a supercell of 60 atoms whose images lie 9.5 Å apart. There, at one mean-value k-point, away from Γ, VASP relaxed 22 defect structures with PBEsol, and then, with r²SCAN, the best at each charge that the defect held. A relaxation stops, often at its first step in the second functional, once it is predicted to gain under 4 meV more in the first or 8 meV in the second, and that gain is counted. One that runs out of steps may have up to 50 meV left. The size correction (after Kumagai and Oba) uses a static permittivity of 17 to 56 by axis. Of two sites it is on the one that is lowest at a charge of 0, by 0.92 eV in PBEsol. Its other charges were started only there, and on another site its levels may differ.", "The study in r²SCAN has these doubts. At a charge of −2, but for the move of the conduction-band bottom to HSE06's, electrons are bound hardly more deeply than in the perfect crystal, if at all, and may lie on the host. So that charge isn't counted. Whether a charge more negative than −1 is stable isn't known, since that turns on an energy that this method can't give. The hybrid ran only on its structures, so a level beside a charge of −2 isn't settled here either.", "As the Fermi level rises through the gap, the defect's charge seems to go from +3 to +2, then 0, then −1, then −2. (+3/+2) lies 0.70 eV above the valence-band top and 4.46 eV below the conduction-band bottom. (+2/0) lies 0.97 eV above the valence-band top and 4.18 eV below the conduction-band bottom. It takes more than one electron at once (negative U), and there the charge +1 lies 0.62 eV higher. (0/−1) lies 3.89 eV above the valence-band top and 1.27 eV below the conduction-band bottom. (−1/−2) isn't settled, and came out 4.95 eV above the valence-band top and 0.20 eV below the conduction-band bottom.", "Counting from the valence-band top, the study from r²SCAN's energies, in the same gap, has (+3/+2) at 0.70 eV; (+2/0) at 0.83 eV; (0/−1) at 4.14 eV; (−1/−2) at 4.63 eV. Not all of that study's levels are settled.", "At a charge of 0, it has 7 O at 1.87 to 2.62 Å, where Hf had 8 O at 2.04 to 2.43 Å. At a charge of −1, with one unpaired electron and 94% of the atoms' spin on one Ti, it has 8 O at 1.97 to 2.60 Å, where Hf had 8 O at 2.04 to 2.43 Å. At a charge of −2, with two unpaired electrons and 92% of the atoms' spin on two Ti, it has 8 O at 1.97 to 2.61 Å, where Hf had 8 O at 2.04 to 2.43 Å. At a charge of +2, it has 6 O at 1.84 to 2.57 Å, where Hf had 8 O at 2.04 to 2.43 Å, and lies 0.5 Å off the site, and one O atom has moved 1.3 Å off its site. At a charge of +3, with one unpaired electron and 82% of the atoms' spin on two O, it has 6 O at 1.85 to 2.51 Å, where Hf had 8 O at 2.04 to 2.43 Å, and lies 0.6 Å off the site, and one O atom has moved 1.3 Å off its site.", "At a charge of −2, HSE06 leaves a force of 2.3 eV/Å, net of any in the perfect cell, on an atom, so that state might gain up to some tenths of an eV by relaxing.", "Where Ti has a partly filled d or f shell, its levels are less sure, since its structures and spins are r²SCAN's, and a hybrid too can misplace such a shell. That near the conduction-band bottom, and at so high a charge, (−1/−2) may not lie in the gap at all, given the error of the correction for the cell's size.", "Each charge's spin was chosen in PBEsol, at a k-point that splits degenerate levels, so a higher one may be the true one. An electron that might trap itself beside it wasn't sought. This Ti has no valence electron left to give once the defect's charge is 0, so at +2 the further holes are on the host's atoms, some of which may have formed a new bond. Only the nearest neighbours are listed, so longer bonds may be left out.", "In the study in r²SCAN, but for the move of the valence-band top to HSE06's, the last hole at a charge of +3 and +2 is bound hardly more deeply, if at all, than one that traps itself in the perfect crystal, which gains 0.51 eV with its self-interaction avoided. So it may belong or pass to the host, and those charges may not be stable. In such a compound of Ti, HSE06's gap may be too wide as well as too narrow, and the levels' depths err with it."]}, "run_times": {"this_property": ["Our DFT code, HSE06 single point with band energies (12 atoms, 75 k-points, bands at 5 k-points): 58 s on 16 vCPUs (AMD EPYC).", "Our DFT code, r²SCAN single point with band energies (12 atoms, 147 k-points, bands at 4 k-points): 11 s on 4 vCPUs (AMD EPYC).", "Our DFT code, r²SCAN DFPT Γ-point phonons, permittivity and Born charges with their ground state (12 atoms, 75 k-points, 75-point k-mesh for the density and further k-points of its own for the field's response): 20 s on 16 vCPUs (AMD EPYC).", "Our DFT code, r²SCAN DFPT Γ-point phonons with their ground state (12 atoms, 288 k-points): 49 s on 16 vCPUs (AMD EPYC).", "pydefect, finite-size charge corrections, 34 runs: 2 to 4 s each on 4 vCPUs, summing to 76 s.", "Its runs, timed or not, include those on the perfect crystal, and the semilocal search for the defect's structures."]}}